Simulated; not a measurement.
{"property": "core-level binding energies and their shifts (XPS)", "surface": "bare monoclinic ZrO₂(-111)", "species": "What this step leaves on the surface.", "step": "Dissociative adsorption, on bare monoclinic ZrO₂(-111): Hf(NEtMe)₄ dissociates at its bond to NEtMe", "equation": "Hf(NEtMe)₄ → Hf(NEtMe)₃* + NEtMe*", "notation": "A star marks what is bound to the surface. NEtMe is ethylmethylamido.", "molecules": ["Hf(NEtMe)₄, tetrakis(ethylmethylamido)hafnium (TEMAH)"], "structure_from": "r²SCAN+rVV10 in our DFT code relaxed it, after a search with a learned potential. In that functional the step's energy is -3.85 eV, where a negative one is downhill. That doesn't show that the step occurs, and the product may have lower forms.", "series": ["Core levels after a step on several surfaces: Hf(NEtMe)₄ dissociates at its bond to NEtMe, changing the surface", "Core levels after a step on bare monoclinic ZrO₂(-111): HfL₄ dissociates at its bond to L, changing the ligand L"], "slab": "The slab was cut from the bulk crystal, with 3 trilayers, of which the lowest is held. Its back is bare and relaxed. Here its cell has 72 O, 36 Zr, Hf, 12 C, 4 N and 32 H in all, on 1.33 nm², which makes 0.75 of the added species per nm².", "definition": "A binding energy is the energy that takes one electron out of that atom's core shell, with the other electrons relaxed and the nuclei held, as in the main line of an X-ray photoelectron spectrum (XPS). It counts from the clean face's vacuum level, with the substrate's own lines held where they are on the clean face, as spectra are aligned in practice. A measured spectrum counts from the sample's Fermi level, and so lies several eV lower, so it's the distances between the lines here, the substrate's included, that compare with one. A shift is this line less the other, so that a positive one is a higher binding energy. Its initial-state part is the change in the depth of the shell's Kohn–Sham level without a hole, and its final-state part is the rest, which is negative where the hole is better screened. Satellites, multiplets and vibrations are left out.", "method": "Plane-wave PAW DFT in VASP 6.6.1, in r²SCAN, HSE06 and PBEsol, all on that one structure, with a cutoff of 450 eV, real-space projectors, Gaussian smearing of 0.05 eV, the Γ point, and the Coulomb kernel cut off across the vacuum. The PAW files are O, Zr_sv, Hf_sv_GW, C, N_GW and H. Each energy is the difference of two self-consistent total energies, with and without the hole (ΔSCF). The hole is spherical and has no spin, and the rest of the core is frozen. The runs have no spin. The electron leaves the slab. Our own classical correction turns the thin slab, with a hole in every cell, into a thick solid with one hole. It treats the hole as a charge in a layered dielectric (after Komsa and Pasquarello, Phys. Rev. Lett. 110, 095505, 2013), whose permittivity is the slab's own answer to a field in r²SCAN. With a hole the bands' fillings are held, with few or no empty bands, so VASP's warnings of too few bands and of their order are expected. The energy is minimised until a step gains under 3 meV, or for at most 16 steps (twice, if those still gain over 30), in PBEsol from the ground state's orbitals, and then in each other functional from the last one's. That aims at the state which grows out of the ground state, though where the hole pulls an empty level down, electrons can drift into it. Charges are Bader's, from critic2, and count the hole's own. They're only a rough guide to a shift, since a hole makes its atom's basin swell, and the border between two atoms of one element moves easily. So a species' gain of Bader electrons overstates what the hole draws from the slab, most of all where its atom is bonded to the surface. A bond here is a distance within about 0.4 Å of the sum of two covalent radii.", "scale": "The calculation gives only differences, so each functional is made to match one measured line of each element, which no shift depends on: Hf 4f7/2 at 14.2 eV from the Fermi level in hafnium (as given by the X-Ray Data Booklet), with HSE06 made to match r²SCAN on HfCl4 gas instead; N 1s at 405.52 eV in NH3 gas (as given by Jana and Herbert, 2023); C 1s at 290.84 eV in CH4 gas (as given by Wang and Chong, 2025); O 1s at 539.9 eV in H2O gas (as given by Ozaki et al., 2016); Zr 3d5/2 at 178.8 eV from the Fermi level in zirconium (as given by the X-Ray Data Booklet), with HSE06 made to match r²SCAN on ZrCl4 gas instead. ", "known_errors": "Our lab check was on OH, water and small molecules on oxides, half of them on TiO₂. r²SCAN missed 14 measured shifts between two lines of one element in one sample by 0.30 eV on average, or 11% of their mean size (HSE06 by 0.31 eV and PBEsol by 0.29 eV), and by 1.1 at most, and had the right sign in 14 of the 14 of 0.2 eV or more. It missed 4 distances between lines of unlike elements by 0.34 eV on average, or 0.16% (HSE06 by 0.26 eV and PBEsol by 0.53 eV), and by 0.5 at most. That met our own marks. It had no case like this one, with such a species on this sort of substrate, so these values' errors may be larger. A transition metal's own line in a compound is less sure: r²SCAN missed 6 measured shifts of Ti, Cr, Fe and Co between gases by 0.45 eV on average, or 18% (HSE06 by 0.30 eV). The scale of Hf and Zr is set in a metallic crystal, and carries over to other materials less well. On such scales r²SCAN's binding energies of gases were off from measurements by -0.1 to +0.1 eV for Sn, -1.2 to -0.3 eV for Ti, -1.1 to -0.3 eV for Cr, +0.3 to +0.4 eV for Fe and +0.2 to +0.9 eV for Co (at most 0.3%), and no other element was tested. A distance between such a line and another element's has that error too, and shifts between like compounds should be surer. On the molecules by which we chose the PAW files, r²SCAN's shifts differed on average from those of all-electron PySCF, whose whole core relaxes, by 0.04 eV for Hf (2%; 3 molecules; 0.25 eV in the final-state part alone), 0.04 eV for N (1%; 8 molecules; 0.02 eV in the final-state part alone), 0.05 eV for C (1%; 10 molecules; 0.03 eV in the final-state part alone), 0.03 eV for O (2%; 8 molecules; 0.05 eV in the final-state part alone) and 0.05 eV for Zr (2%; 4 molecules; 0.05 eV in the final-state part alone). In tests on a few insulators and semiconductors, a line moved by 0.03 eV on average and 0.16 at most with the holes twice as far apart, at the same coverage (21 holes, in PBEsol); by 0.03 eV on average and 0.10 at most with a thicker slab (9 holes, in PBEsol); by 0.01 eV on average and 0.08 at most with a finer k-mesh (15 holes, in PBEsol); by 0.03 eV on average and 0.13 at most with a cutoff of 600 eV and exact projectors (9 holes, in r²SCAN). Between our thin slabs of one compound, the distance of the substrate's own lines from each other varies by up to about 0.4 eV (0.7 in SrTiO₃). No shift of a surface species from a free molecule was checked against measurements, and such a one also has the error of the face's vacuum level. The lines are for this coverage, and include the field of the species in the other cells. In three PBEsol tests outside metals, a quarter of the coverage moved a line by 0.14 to 0.37 eV, or 14 to 27% of the species' change to the vacuum level. A line also depends on its structure: bonds 0.02 Å shorter moved one molecule's Hf 4f by 0.22 eV.", "not_calculated": "The lines of 2 further sorts of atom in or beside the species.", "substrate": {"about": "Its own lines are of a hole on one atom near the clean slab's middle, which is only 4 Å under its outermost atoms, moved by their initial-state shifts to the mean of that element's atoms there.", "binding_energy_eV": {"Zr 3d5/2": {"r²SCAN": 186.73, "HSE06": 186.76, "PBEsol": 186.43}, "O 1s": {"r²SCAN": 535.15, "HSE06": 535.18, "PBEsol": 535.34}}, "standard_deviation_of_those_atoms'_levels_in_r²SCAN_eV": {"Zr": 0.09, "O": 0.29}, "electronic_permittivity_in_the_slab's_middle_in_r²SCAN": 4.9, "change_of_the_vacuum_level_from_the_clean_face's_in_r²SCAN_eV": -0.81}, "lines": [{"line": "Hf 4f7/2", "atom": "Hf1", "which_is": "Hf in C9H24HfN3, bonded to 3 N, and to 3 O of the surface", "atoms_like_it_with_itself": 1, "bond_lengths_ang": {"N": [2.04, 2.21, 2.23], "surface O": [2.02, 2.14, 2.44]}, "height_over_the_clean_face's_outermost_heavy_atom_ang": 1.1, "binding_energy_eV": {"r²SCAN": 21.17, "HSE06": 21.17, "PBEsol": 20.87}, "shifts": [{"from": "free Hf(NEtMe)4's Hf bonded to 4 N", "eV": {"r²SCAN": 1.04, "HSE06": 1.04, "PBEsol": 1.01}, "initial-state_part_in_r²SCAN_eV": 1.94, "final-state_part_in_r²SCAN_eV": -0.9}], "in_r²SCAN": {"bader_charge_without_and_with_the_hole_e": [2.49, 2.54], "species'_gain_of_bader_electrons_with_the_hole": 0.4, "correction_for_the_hole's_images_already_included_eV": 2.56}}, {"line": "N 1s", "atom": "N2", "which_is": "N in C3H8N, bonded to 2 C, and to Zr of the surface", "atoms_like_it_with_itself": 1, "bond_lengths_ang": {"C": [1.44, 1.45], "surface Zr": [2.06]}, "height_over_the_clean_face's_outermost_heavy_atom_ang": 1.3, "binding_energy_eV": {"r²SCAN": 401.91, "HSE06": 401.91, "PBEsol": 402.15}, "shifts": [{"from": "free Hf(NEtMe)4's N bonded to 2 C and Hf", "eV": {"r²SCAN": -0.84, "HSE06": -0.9, "PBEsol": -0.78}, "initial-state_part_in_r²SCAN_eV": 0.31, "final-state_part_in_r²SCAN_eV": -1.15}], "in_r²SCAN": {"bader_charge_without_and_with_the_hole_e": [-1.27, -1.21], "species'_gain_of_bader_electrons_with_the_hole": 0.32, "correction_for_the_hole's_images_already_included_eV": 2.54}}, {"line": "C 1s", "atom": "C3", "which_is": "C in C9H24HfN3, bonded to 3 H and N", "atoms_like_it_with_itself": 3, "bond_lengths_ang": {"H": [1.09, 1.1, 1.1], "N": [1.46]}, "height_over_the_clean_face's_outermost_heavy_atom_ang": 1.9, "binding_energy_eV": {"r²SCAN": 290.57, "HSE06": 290.61, "PBEsol": 290.54}, "shifts": [{"from": "free Hf(NEtMe)4's C bonded to 3 H and N (the mean of 4 such atoms, at 290.79 eV in r²SCAN, which lie from 290.73 to 290.92)", "eV": {"r²SCAN": -0.22, "HSE06": -0.21, "PBEsol": -0.22}, "initial-state_part_in_r²SCAN_eV": 0.93, "final-state_part_in_r²SCAN_eV": -1.15}], "in_r²SCAN": {"bader_charge_without_and_with_the_hole_e": [0.38, -0.79], "species'_gain_of_bader_electrons_with_the_hole": 0.19, "range_of_the_like_atoms'_initial-state_shifts_from_this_one_eV": [-0.17, 0.02], "correction_for_the_hole's_images_already_included_eV": 2.61}}, {"line": "N 1s", "atom": "N4", "which_is": "N in C9H24HfN3, bonded to 2 C and Hf, and to Zr of the surface", "atoms_like_it_with_itself": 2, "bond_lengths_ang": {"C": [1.47, 1.47], "Hf": [2.21], "surface Zr": [2.38]}, "height_over_the_clean_face's_outermost_heavy_atom_ang": 1.3, "binding_energy_eV": {"r²SCAN": 402.93, "HSE06": 403.02, "PBEsol": 403.11}, "shifts": [{"from": "free Hf(NEtMe)4's N bonded to 2 C and Hf", "eV": {"r²SCAN": 0.18, "HSE06": 0.21, "PBEsol": 0.18}, "initial-state_part_in_r²SCAN_eV": 1.22, "final-state_part_in_r²SCAN_eV": -1.04}], "in_r²SCAN": {"bader_charge_without_and_with_the_hole_e": [-1.33, -1.23], "species'_gain_of_bader_electrons_with_the_hole": 0.24, "range_of_the_like_atoms'_initial-state_shifts_from_this_one_eV": [0.0, 0.3], "correction_for_the_hole's_images_already_included_eV": 2.58}}, {"line": "N 1s", "atom": "N5", "which_is": "N in C9H24HfN3, bonded to 2 C and Hf", "atoms_like_it_with_itself": 1, "bond_lengths_ang": {"C": [1.45, 1.46], "Hf": [2.04]}, "height_over_the_clean_face's_outermost_heavy_atom_ang": 2.5, "binding_energy_eV": {"r²SCAN": 402.82, "HSE06": 402.86, "PBEsol": 403.0}, "shifts": [{"from": "free Hf(NEtMe)4's N bonded to 2 C and Hf", "eV": {"r²SCAN": 0.07, "HSE06": 0.05, "PBEsol": 0.07}, "initial-state_part_in_r²SCAN_eV": 1.02, "final-state_part_in_r²SCAN_eV": -0.95}], "in_r²SCAN": {"bader_charge_without_and_with_the_hole_e": [-1.3, -1.2], "species'_gain_of_bader_electrons_with_the_hole": 0.23, "correction_for_the_hole's_images_already_included_eV": 2.69}}, {"line": "C 1s", "atom": "C6", "which_is": "C in C9H24HfN3, bonded to 2 H, N and C", "atoms_like_it_with_itself": 3, "bond_lengths_ang": {"H": [1.1, 1.1], "N": [1.46], "C": [1.53]}, "height_over_the_clean_face's_outermost_heavy_atom_ang": 2.3, "binding_energy_eV": {"r²SCAN": 290.73, "HSE06": 290.77, "PBEsol": 290.74}, "shifts": [{"from": "free Hf(NEtMe)4's C bonded to 2 H, N and C", "eV": {"r²SCAN": -0.08, "HSE06": -0.09, "PBEsol": -0.1}, "initial-state_part_in_r²SCAN_eV": 1.05, "final-state_part_in_r²SCAN_eV": -1.13}], "in_r²SCAN": {"bader_charge_without_and_with_the_hole_e": [0.4, -0.73], "species'_gain_of_bader_electrons_with_the_hole": 0.17, "range_of_the_like_atoms'_initial-state_shifts_from_this_one_eV": [-0.12, 0.08], "correction_for_the_hole's_images_already_included_eV": 2.68}}, {"line": "C 1s", "atom": "C7", "which_is": "C in C9H24HfN3, bonded to 3 H and C", "atoms_like_it_with_itself": 3, "bond_lengths_ang": {"H": [1.09, 1.09, 1.09], "C": [1.52]}, "height_over_the_clean_face's_outermost_heavy_atom_ang": 3.5, "binding_energy_eV": {"r²SCAN": 289.96, "HSE06": 289.97, "PBEsol": 289.97}, "shifts": [{"from": "free Hf(NEtMe)4's C bonded to 3 H and C", "eV": {"r²SCAN": -0.15, "HSE06": -0.15, "PBEsol": -0.14}, "initial-state_part_in_r²SCAN_eV": 0.8, "final-state_part_in_r²SCAN_eV": -0.95}], "in_r²SCAN": {"bader_charge_without_and_with_the_hole_e": [-0.04, -1.09], "species'_gain_of_bader_electrons_with_the_hole": 0.18, "range_of_the_like_atoms'_initial-state_shifts_from_this_one_eV": [-0.07, 0.21], "correction_for_the_hole's_images_already_included_eV": 2.83}}, {"line": "C 1s", "atom": "C8", "which_is": "C in C3H8N, bonded to 3 H and N", "atoms_like_it_with_itself": 1, "bond_lengths_ang": {"H": [1.1, 1.1, 1.1], "N": [1.45]}, "height_over_the_clean_face's_outermost_heavy_atom_ang": 1.8, "binding_energy_eV": {"r²SCAN": 290.05, "HSE06": 290.04, "PBEsol": 290.07}, "shifts": [{"from": "free Hf(NEtMe)4's C bonded to 3 H and N (the mean of 4 such atoms, at 290.79 eV in r²SCAN, which lie from 290.73 to 290.92)", "eV": {"r²SCAN": -0.74, "HSE06": -0.77, "PBEsol": -0.7}, "initial-state_part_in_r²SCAN_eV": 0.41, "final-state_part_in_r²SCAN_eV": -1.15}], "in_r²SCAN": {"bader_charge_without_and_with_the_hole_e": [0.4, -0.76], "species'_gain_of_bader_electrons_with_the_hole": 0.2, "correction_for_the_hole's_images_already_included_eV": 2.6}}, {"line": "O 1s", "atom": "O9", "which_is": "surface O bonded to 3 Zr, and to Hf of the species", "atoms_like_it_with_itself": 1, "bond_lengths_ang": {"Zr": [2.21, 2.28, 2.3], "species Hf": [2.44]}, "height_over_the_clean_face's_outermost_heavy_atom_ang": -0.5, "binding_energy_eV": {"r²SCAN": 535.0, "HSE06": 535.04, "PBEsol": 535.19}, "shifts": [{"from": "the substrate's own line", "eV": {"r²SCAN": -0.15, "HSE06": -0.14, "PBEsol": -0.14}, "initial-state_part_in_r²SCAN_eV": -0.06, "final-state_part_in_r²SCAN_eV": -0.09}], "in_r²SCAN": {"bader_charge_without_and_with_the_hole_e": [-1.37, -0.84], "correction_for_the_hole's_images_already_included_eV": 2.43}}, {"line": "O 1s", "atom": "O10", "which_is": "surface O bonded to 3 Zr, and to Hf of the species", "atoms_like_it_with_itself": 1, "bond_lengths_ang": {"Zr": [2.27, 2.31, 2.32], "species Hf": [2.14]}, "height_over_the_clean_face's_outermost_heavy_atom_ang": -0.6, "binding_energy_eV": {"r²SCAN": 535.56, "HSE06": 535.59, "PBEsol": 535.71}, "shifts": [{"from": "the substrate's own line", "eV": {"r²SCAN": 0.41, "HSE06": 0.41, "PBEsol": 0.37}, "initial-state_part_in_r²SCAN_eV": 0.37, "final-state_part_in_r²SCAN_eV": 0.04}], "in_r²SCAN": {"bader_charge_without_and_with_the_hole_e": [-1.38, -0.84], "correction_for_the_hole's_images_already_included_eV": 2.43}}, {"line": "Zr 3d5/2", "atom": "Zr11", "which_is": "surface Zr bonded to 6 O, and to N of the species", "atoms_like_it_with_itself": 3, "bond_lengths_ang": {"O": [2.05, 2.11, 2.12, 2.19, 2.21, 2.32], "species N": [2.38]}, "height_over_the_clean_face's_outermost_heavy_atom_ang": -1.0, "binding_energy_eV": {"r²SCAN": 186.65, "HSE06": 186.69, "PBEsol": 186.33}, "shifts": [{"from": "the substrate's own line", "eV": {"r²SCAN": -0.08, "HSE06": -0.07, "PBEsol": -0.1}, "initial-state_part_in_r²SCAN_eV": -0.02, "final-state_part_in_r²SCAN_eV": -0.06}], "in_r²SCAN": {"bader_charge_without_and_with_the_hole_e": [2.6, 2.63], "range_of_the_like_atoms'_initial-state_shifts_from_this_one_eV": [-0.25, 0.02], "correction_for_the_hole's_images_already_included_eV": 2.4}}, {"line": "O 1s", "atom": "O12", "which_is": "surface O bonded to 2 Zr, and to Hf of the species", "atoms_like_it_with_itself": 1, "bond_lengths_ang": {"Zr": [2.05, 2.17], "species Hf": [2.02]}, "height_over_the_clean_face's_outermost_heavy_atom_ang": 0.0, "binding_energy_eV": {"r²SCAN": 534.82, "HSE06": 534.84, "PBEsol": 535.02}, "shifts": [{"from": "the substrate's own line", "eV": {"r²SCAN": -0.33, "HSE06": -0.34, "PBEsol": -0.32}, "initial-state_part_in_r²SCAN_eV": -0.45, "final-state_part_in_r²SCAN_eV": 0.12}], "in_r²SCAN": {"bader_charge_without_and_with_the_hole_e": [-1.28, -0.79], "correction_for_the_hole's_images_already_included_eV": 2.45}}], "agreement_of_the_functionals": {"shifts_whose_sign_they_agree_on": 9, "shifts_whose_sign_they_disagree_on": 0, "other_shifts_within_0.1_eV_of_zero_in_one_or_more": 3, "their_mean_span": "0.03 eV, or 10% of the shifts' mean size"}, "clean_face's_top_atoms'_binding_energies_in_r²SCAN_eV": ["O bonded to 2 Zr, 0.0 Å deep: 534.21", "Zr bonded to 6 O, 1.4 Å deep: 186.75", "O bonded to 3 Zr, 0.4 Å deep: 534.88", "Zr bonded to 7 O, 1.4 Å deep: 186.50", "O bonded to 4 Zr, 2.1 Å deep: 535.05", "O bonded to 3 Zr, 0.9 Å deep: 534.73", "O bonded to 3 Zr, 2.5 Å deep: 534.99"], "structure": {"about": "In Å, with z along the outward normal. The atoms with lines are numbered, and the rest of the species and the slab's nearest atoms follow.", "cell_ang": [[11.97, 0.0, 0.0], [-4.981, 11.115, 0.0], [0.0, 0.0, 24.0]], "atoms": ["Hf1 0.00 0.00 0.00", "N2 -6.93 2.12 0.18", "C3 -2.44 2.02 0.83", "N4 -1.37 -1.71 0.27", "N5 1.35 -0.48 1.46", "C6 2.35 -1.52 1.26", "C7 -0.80 -2.91 2.41", "C8 -8.21 2.50 0.74", "O9 -1.82 0.29 -1.60", "O10 0.68 -1.11 -1.70", "Zr11 -1.49 -1.83 -2.11", "O12 0.95 1.40 -1.11", "C -0.34 4.27 1.20", "C -0.21 2.75 1.33", "N -1.04 1.93 0.42", "H 0.12 4.63 0.28", "H -1.38 4.60 1.22", "H 0.18 4.75 2.04", "H -0.46 2.48 2.36", "H 0.84 2.49 1.17", "H -3.03 1.30 0.25", "H -2.58 1.76 1.89", "H -2.87 3.01 0.67", "C -5.49 3.32 1.82", "C -5.89 1.99 1.17", "H -6.33 3.76 2.36", "H -5.16 4.03 1.06", "H -4.69 3.16 2.55", "H -5.02 1.54 0.68", "H -6.21 1.28 1.96", "H -8.26 3.56 1.03", "H -8.45 1.89 1.63", "H -9.03 2.31 0.03", "C 3.80 -1.08 1.41", "C 1.37 0.05 2.81", "H 4.03 -0.77 2.43", "H 4.03 -0.24 0.74", "H 4.47 -1.92 1.17", "H 2.22 -1.94 0.25", "H 2.15 -2.35 1.96", "H 0.46 0.62 3.02", "H 2.22 0.72 3.00", "H 1.42 -0.76 3.55", "C -0.81 -2.91 0.89", "C -2.76 -1.53 0.71", "H -0.29 -2.03 2.80", "H -0.29 -3.81 2.78", "H -1.82 -2.92 2.82", "H -1.38 -3.79 0.55", "H 0.21 -3.05 0.52", "H -2.83 -1.08 1.71", "H -3.29 -2.49 0.72", "H -3.32 -0.88 0.04", "Zr 1.95 0.50 -2.65", "O -2.67 -3.41 -1.56", "Zr -7.02 1.98 -1.87", "O -0.19 -3.49 -2.13", "O -1.32 -2.04 -4.21", "Zr -0.82 2.34 -1.94", "O -3.44 -1.29 -2.96", "Zr -3.87 0.74 -2.49", "Zr 1.75 -2.99 -2.50", "O 3.70 0.28 -1.60", "O 0.09 -6.02 -1.09", "O 0.50 3.91 -2.06", "O 0.15 1.36 -3.54", "O -1.95 4.19 -1.54", "O -2.61 2.31 -3.18", "O 2.84 -1.41 -3.25", "O 3.63 -3.36 -1.61", "O -2.73 -6.90 -1.60", "O 2.93 2.42 -2.94", "Zr -0.74 5.71 -2.26", "O -5.57 -2.39 -1.07", "Zr -1.50 -5.22 -2.00", "O -4.97 2.53 -2.18", "O -5.75 0.18 -1.95"]}, "run_times": ["the ground state of a slab in VASP, in PBEsol and then r²SCAN and then HSE06, with its answer to a field (157 atoms): 7,013 s on 16 vCPUs (Intel Xeon).", "a core hole of a slab in VASP, in PBEsol and then r²SCAN and then HSE06, 12 runs (157 atoms): 2,017 to 3,768 s each on 16 vCPUs (AMD EPYC, Intel Xeon)."]}